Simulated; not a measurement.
{"formula": "LiSmGe", "space_group": "P-62m", "property": "orbital make-up of the electronic states", "method": {"name": "r²SCAN, with Löwdin's projections of the states", "program": "our DFT code", "known_error": "In our tests on 61 crystals, our DFT code and VASP agreed within 0.05 eV on a centre and 1 point on a share nine times in ten, but another choice of orbitals often changes a share by 10 to 60% of itself, and typically moves a centre by 0.1 eV, or by 0.3 for an early metal's d and 0.7 for a metal's p."}, "notes": ["Our DFT code projects the states on free atoms' orbitals, made orthogonal by Löwdin's method, and our own script averages over energy, so counts and shares are approximate.", "A shell's centre is the mean energy of the middle 80% of its filled states, over all its element's atoms, and its marks are the means around their 10% and 90% points. Its count includes its share of the bonds, so a formally empty shell has one too.", "Energies are from the Fermi level, and states are counted down to −17 eV. A shell may have gaps between its marks, so its centre is a mean and needn't be a level. Weight in a distant band can pull a mark far out, and the centre too.", "Densities of states are of both spins, and are converged to about 5%, except beside narrow peaks and in dips. Those at the Fermi level are averaged over about 0.1 eV, so beside a steep edge they take in its tail.", "The rest of the states lies in shells that aren't named, such as most elements' outer s, or in no orbital, as between the atoms. Most metals' empty p shells aren't projected on, so their neighbours' counts and shares take in part of that weight.", "The d shell of Sm is wide enough to take in part of the neighbours' states, so its weight in the filled states and at the Fermi level can be too high.", "The remaining notes are on the crystal's structure and ground state.", "Sm is calculated as trivalent, with its 4f electrons held in the core, so their moment and levels are left out. Its PAW file is pslibrary's, regenerated with an added f projector that was set by agreement with VASP."], "caution": "The crystal's structure or ground state is in some doubt; see the notes after the results.", "structure": {"cell": {"a": 7.214, "c": 4.303}, "sites": [["Li", "3f", 0.2325, 0, 0], ["Sm", "3g", 0.5806, 0, 0.5], ["Ge", "1b", 0, 0, 0.5], ["Ge", "2c", "1/3", "2/3", 0]], "relaxed_in": "r²SCAN", "starting_structure": "a calculated one from the Materials Project"}, "values": {"filled_shells": {"Sm 5d": {"electrons_per_atom": 2.1, "centre_eV": -1.83, "lower_mark_eV": -6.1, "upper_mark_eV": -0.6}, "Ge 4s": {"electrons_per_atom": 1.4, "centre_eV": -7.81, "lower_mark_eV": -8.3, "upper_mark_eV": -6.8}, "Ge 4p": {"electrons_per_atom": 3.5, "centre_eV": -1.53, "lower_mark_eV": -2.8, "upper_mark_eV": -0.6}}, "states_at_the_fermi_level_per_eV_per_atom": 0.03, "mean_states_per_eV_per_atom_in_ranges_from_the_fermi_level": {"−1.5 to 0 eV": 0.69, "−0.3 to 0 eV": 0.12, "0 to 0.3 eV": 0.031, "0 to 1.5 eV": 0.38}, "shares_at_the_fermi_level_percent": {"Ge 4p": 52, "Sm 5d": 42, "the rest": 6}, "states_at_the_fermi_level_per_eV_per_atom_of_its_element": {"Sm 5d": 0.037, "Ge 4s": 0.0, "Ge 4p": 0.046}}, "ground_state": {"method": "r²SCAN", "program": "our DFT code", "energy_above_hull_meV_per_atom": 0, "magnetic_order_without_4f_moments": "none"}, "notes_on_the_results": {"notes": ["Within 1.5 eV of the Fermi level the density of states, per eV and atom and averaged over about 0.1 eV, is highest (1.10) at −1.30 eV. It stays above half of that from −1.88 to −0.63 eV, which reaches beyond those 1.5 eV. Within 1.5 eV of the Fermi level it is lowest (0.017) at +0.05 eV.", "The remaining notes are on the crystal's structure and ground state.", "The ground state's bands, in r²SCAN, touch or overlap only slightly, and that functional can close a real gap."]}, "run_times": {"this_property": ["Our DFT code, r²SCAN single point with density of states (9 atoms, 288 k-points, 1,815-point k-mesh for the density of states): 22 s on 16 vCPUs (AMD EPYC)."]}}